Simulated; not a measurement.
{"formula": "RhH2F6", "space_group": "C2/c", "property": "electric field gradients and quadrupole couplings", "method": {"name": "r²SCAN+rVV10", "program": "dft", "known_error": "In our tests on 74 crystals, none a known magnet or with a U, 83 quadrupole couplings lay typically 10% from the measured ones, but small ones can be far off, and in four salts with nearly degenerate d orbitals Fe's Mössbauer splittings were mostly 1.6 to 3 times too large."}, "notes": ["The gradients are for atoms at rest. Vzz is the tensor's principal value of largest size. A coupling is the size of eQVzz/h, for the isotope's tabulated quadrupole moment Q (Stone, IAEA, INDC(NDS)-0833, 2021). A site's number counts its element's sites in the structure's order.", "The gradients are those of the magnetic state, whose order, uneven filling of the orbitals or slight distortion can give a site a gradient or an asymmetry that the structure's symmetry forbids. Where it makes a site's atoms differ, the largest is given. An NQR line leaves out the hyperfine field of that order, which would split it.", "Our tests had no ²H.", "The remaining notes are on the crystal's structure and ground state.", "Without a U, the gap in r²SCAN+rVV10 of a compound with moments on an open d shell can be several times too narrow.", "r²SCAN+rVV10 can choose the wrong magnetic order, or give one to a crystal that really has none."], "caution": "The crystal's structure or ground state is in some doubt; see the notes after the results.", "structure": {"cell": {"a": 9.557, "b": 8.408, "c": 5.04, "beta": 97.51}, "sites": [["Rh", "4e", 0, 0.0965, 0.25], ["H", "8f", 0.1336, 0.4762, 0.803], ["F", "8f", 0.1081, 0.081, 0.6112], ["F", "8f", 0.1178, 0.2421, 0.1254], ["F", "8f", 0.1365, 0.4354, 0.6296]], "relaxed_in": "r²SCAN+rVV10", "starting_structure": "a calculated one from the Alexandria database"}, "values": {"sites": {"Rh": {"Vzz_1e21_V_per_m2": -16.1, "asymmetry": 0.09}, "H": {"Vzz_1e21_V_per_m2": 4.0, "asymmetry": 0.01, "Vzz_axis": "towards a neighbouring F", "isotope": "2H", "quadrupole_coupling_size_MHz": 0.277, "highest_NQR_line_MHz": 0.208}, "F1": {"Vzz_1e21_V_per_m2": -14.2, "asymmetry": 0.67}, "F2": {"Vzz_1e21_V_per_m2": 20.9, "asymmetry": 0.67}, "F3": {"Vzz_1e21_V_per_m2": 24.0, "asymmetry": 0.05}}}, "ground_state": {"method": "r²SCAN+rVV10", "program": "dft", "energy_above_hull_meV_per_atom": 51, "magnetic_order": "ferromagnetic", "kind_of_order_is_decided_in_this_method": false}, "notes_on_the_results": {"notes": ["Among the atoms of H, Vzz lies along 2 different directions.", "The remaining notes are on the crystal's structure and ground state.", "The magnetic order is undecided, since the lowest states are too close to rank with confidence.", "The ground state leaves out spin–orbit coupling, which is strong on Rh, and can change or remove the moments, and with them the order and any gap."]}, "run_times": {"this_property": ["r²SCAN+rVV10 single point with electric field gradients (18 atoms, 192 k-points, spin-polarised): 34 s on 16 vCPUs (Intel Xeon)."]}}